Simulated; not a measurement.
{"formula": "Sr2LaAu2", "space_group": "P4/mbm", "property": "optical response and colour of a metal", "method": {"name": "r²SCAN", "program": "dft", "known_error": "In our tests on 21 metals, its reflectance near 633 nm missed the measured one by 4 percentage points in the median, but by 19 to 28 in copper, TiN and AuAl₂, and in an earlier test by 38 in VN."}, "notes": ["The spectrum is that of independent particles, without local fields or spin–orbit coupling. The free electrons' damping isn't calculated, but taken as 0.1 eV. The transitions between bands are smeared by 0.1 eV, and their lifetimes, which would smooth peaks and dips, are left out.", "A reflectance is a flat surface's at normal incidence, and the colour is that of its mirror reflection in daylight. They and ε are means over polarisations. The film is free-standing and has that mean ε, and the sunlight is AM1.5G. The sphere is far smaller than the wavelength, and a value for a range is a mean over photon energy.", "r²SCAN puts the filled d bands of Au too high, so any transitions from them begin too low, in a true metal by some tenths of an eV. r²SCAN misplaces the f levels of La, so the transitions from or to them are unreliable.", "The lowest plasmon is taken as the first energy at which ε₁ rises through zero with an ε₂ under 2, or under 5 if that zero is sharp. The strongest peak of energy loss can lie far higher. Over 8 eV ε₁ often grazes zero, so the plasmon can be many eV wide, and another zero could have counted. Its energy hasn't been tested against measurement."], "values": {"unscreened_plasma_energy_of_free_electrons_eV": 2.65, "polarisation_of_plasmon_and_onset": "none, as they are those of the mean ε", "lowest_plasmon_eV": 8.52, "interband_onset_eV": null, "reflectance_percent": {"450 nm": 58, "550 nm": 60, "633 nm": 60, "650 nm": 60}, "permittivity_at_633_nm": {"ε1": -6.8, "ε2": 12}, "interband_ε2": {"0.5 eV": 58, "0.75 eV": 51, "1 eV": 37, "1.25 eV": 25, "1.5 eV": 16, "2 eV": 12, "3 eV": 3.9, "5 eV": 6.3}, "plasmonic_quality_−ε1/ε2_at_633_nm": 0.55, "colour_CIELAB": {"L*": 82, "a*": -3, "b*": 4, "C*": 5}, "sunlight_absorbed_by_an_opaque_piece_percent": 38, "daylight_through_a_10_nm_film_percent": 38, "width_of_hyperbolic_range_eV": 0.0, "absorption_of_a_small_sphere_in_water_um2_per_um3": {"400 to 700 nm": 40, "700 to 1350 nm": 6.4}, "mean_interband_ε2_from_800_to_2500_nm": 37}, "structure": {"cell": {"a": 8.182, "c": 4.671}, "sites": [["Sr", "4g", 0.1627, 0.6627, 0], ["La", "2b", 0, 0, 0.5], ["Au", "4h", 0.3658, 0.8658, 0.5]], "relaxed_in": "r²SCAN", "starting_structure": "a calculated one from the Alexandria database"}, "ground_state": {"method": "r²SCAN", "program": "dft", "energy_above_hull_meV_per_atom": 69, "magnetic_order": "none"}, "notes_on_the_results": {"notes": ["The free electrons' plasma energy is 2.65 eV (2.7 across c and 2.6 along c). The mean ε₁ first rises through zero at 4.05 eV, but with an ε₂ of 2.8 that is too damped to count as a plasmon. With such a loss a zero counts only if its width is under a fifth of its energy, and this one's width is 0.92 eV. The lowest zero that is sharp, or has little loss, is the plasmon at 8.52 eV.", "Up to 8 eV, the mean ε₂ of the transitions between bands has local peaks of 4.9 at 3.2 eV and 6.3 at 5.1 eV. It is already over 1 at 0.3 eV, the lowest energy that is looked at, so no onset is given. A clear window, in which it stays under 1 just above the plasmon, is looked for only where the plasmon lies under 5 eV.", "Between 0.5 and 5 eV, a small sphere of it in water absorbs with its most prominent peak at 2.84 eV, where its cross-section for each volume is 86 μm² per μm³ and ε is −2.7 + 2.8i for the polarisation that absorbs most. The sphere's plasmon needs ε₁ near −3.5 and a small ε₂.", "From 5.25 eV to 6.29 eV, ε₁ is negative for one polarisation and positive for another, and that is the widest of several such stretches. But to count as hyperbolic it has to be larger in size than ε₂ in both, and no such range is 0.05 eV wide. Within that stretch it comes nearest at 5.47 eV, where ε is −1.7 + 5.9i across c and 1.7 + 5.8i along c."]}, "run_times": {"this_property": ["r²SCAN single point with independent-particle optics (10 atoms, 192 k-points, 96-point k-mesh for the optics, 198 bands, k·p interpolation between the k-points): 93 s on 4 vCPUs (AMD EPYC)."]}}